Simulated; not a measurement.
{"formula": "Ca3Pt3In", "space_group": "Cmcm", "property": "relaxed structure and formation energy", "method": {"name": "r²SCAN", "program": "our DFT code", "known_error": "On alloys and other crystals with few anions or none in our tests, it missed measured formation enthalpies by 0.05 eV per atom and volumes by 1.5% on average. Its competing phases and elements may have used any of our builds. Put on one zero, their energies agreed within 0.13 meV per atom in nine of ten, but about one magnetic run in fifty ended in another state."}, "notes": ["A learned potential took the relaxation's first steps, and DFT finished it. No distortion of lower symmetry was looked for, except any that an order of spins or orbitals brings, so the crystal may be unstable against one.", "The values with spin–orbit coupling rest on a further run, with no atom moved. All the others leave it out. In our tests on six compounds, our DFT code and VASP differed by 0.01 eV per atom on average in the coupling's effect on the formation energy.", "The hull is built from a list of measured and predicted phases of these elements, in the same method. Most of those were relaxed by a learned potential and then loosely by DFT, which in a few left the potential's cell as it was.", "In our tests the cohesive energies of 22 transition metals missed by 0.4 eV per atom on average, and a compound carries its elements' errors in proportion.", "The states at the Fermi level are averaged over about 0.1 eV.", "A label such as Ca1 counts that element's sites, in the structure's order.", "The formation energy is relative to fcc Ca, fcc Pt and tetragonal In.", "Our list of phases has no other structure of this formula, so none was compared."], "values": {"formation_energy_eV_per_atom": -0.954, "energy_above_hull_meV_per_atom": 29, "cohesive_energy_eV_per_atom": 4.62, "band_gap_eV": 0.0, "states_at_fermi_level_per_eV_per_atom": 0.36, "unenhanced_sommerfeld_coefficient_mJ_per_K2_per_mol_of_atoms": 0.85, "density_g_per_cm3": 8.48, "volume_Å3_per_atom": 22.95, "magnetic_order": "none", "formation_energy_with_spin_orbit_eV_per_atom": -0.922, "band_gap_with_spin_orbit_eV": 0.0, "states_at_fermi_level_with_spin_orbit_per_eV_per_atom": 0.37, "dimensions_of_bonding": 3, "is_polar": false, "nearest_neighbours_Å": {"Pt–Pt": 2.64, "Pt–In": 2.7, "Ca–Pt": 3.02}, "neighbours": {"Ca1": "7 Pt (1 at 3.04, 2 at 3.09 and 4 at 3.23 Å), 2 In at 3.51 Å and 6 Ca (2 at 3.55 and 4 at 3.75 Å)", "Ca2": "6 Pt (1 at 3.02, 3 at 3.07 and 2 at 3.08 Å), 3 In (2 at 3.41 and 1 at 3.43 Å) and 5 Ca (1 at 3.55, 2 at 3.75 and 2 at 3.85 Å)", "Pt1": "2 Pt at 2.64 Å (116° apart) and 7 Ca (1 at 3.04, 4 at 3.07 and 2 at 3.09 Å)", "Pt2": "2 Pt at 2.64 and 3.15 Å, 2 In at 2.70 Å and 6 Ca at 3.02 to 3.23 Å", "In": "4 Pt at 2.70 Å and 8 Ca (4 at 3.41, 2 at 3.43 and 2 at 3.51 Å) [distorted icosahedron]"}, "lowest_mixture_of_other_formulas": [{"formula": "Ca2Pt2In", "space_group": "C2/c", "share_of_atoms": 0.714, "formation_energy_eV_per_atom": -0.988, "structure_is_from": "the Materials Project"}, {"formula": "CaPt", "space_group": "P6_3/mmc", "share_of_atoms": 0.286, "formation_energy_eV_per_atom": -0.971, "structure_is_by_analogy": true}], "energy_above_that_mixture_meV_per_atom": 29}, "structure": {"cell": {"a": 4.392, "b": 10.428, "c": 14.028}, "sites": [["Ca", "4c", 0, 0.0142, 0.25], ["Ca", "8f", 0, 0.2956, 0.1073], ["Pt", "4c", 0, 0.7226, 0.25], ["Pt", "8f", 0, 0.4109, 0.5905], ["In", "4a", 0, 0, 0]], "relaxed_in": "r²SCAN", "before_relaxation": {"source": "a calculated one from the Alexandria database", "space_group": "Cmcm", "cell": {"a": 4.364, "b": 10.597, "c": 14.152}, "sites": [["Ca", "4c", 0, 0.018, 0.25], ["Ca", "8f", 0, 0.2984, 0.1077], ["Pt", "4c", 0, 0.7297, 0.25], ["Pt", "8f", 0, 0.4089, 0.5926], ["In", "4a", 0, 0, 0]]}}, "notes_on_the_results": {"notes": ["The relaxed crystal is itself among the listed phases, one from Alexandria.", "No lower state came from starting with parallel spins."]}, "run_times": {"relaxation_and_ground_state": ["The learned potential PET-MAD, first guess at the structure, which DFT may not use (14 atoms): 11 s on 4 vCPUs (AMD EPYC).", "Our DFT code, r²SCAN single point, 2 runs (14 atoms): 16 s (120 k-points, light settings) and 23 s (40 k-points, spin-polarised) on 4 vCPUs (AMD EPYC).", "Our DFT code, r²SCAN single point, 3 runs (14 atoms): from 9 s (120 k-points, spin-polarised, light settings) to 12 s (288 k-points) on 16 vCPUs (AMD EPYC), summing to 32 s.", "Our DFT code, r²SCAN relaxation (14 atoms, 180 k-points, 6 steps): 20 s on 16 vCPUs (AMD EPYC).", "Our DFT code, r²SCAN single point with band energies (14 atoms, 180 k-points, bands at 147 k-points): 23 s on 16 vCPUs (AMD EPYC).", "Our DFT code, r²SCAN single point with density of states (14 atoms, 54 k-points, 432-point k-mesh for the density of states): 16 s on 16 vCPUs (AMD EPYC).", "Our DFT code, r²SCAN+SOC single point with density of states (14 atoms, 54 k-points, 432-point k-mesh for the density of states): 57 s on 16 vCPUs (AMD EPYC).", "Together these used 43 vCPU-minutes."]}}